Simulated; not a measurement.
{"formula": "Ga2TiO5", "space_group": "P2_1", "property": "band gap under pressure", "method": {"name": "r²SCAN, from cells of slightly less and more volume with the shape and atoms relaxed, at 0 K", "program": "dft", "known_error": "In our tests of r²SCAN on nine mostly stiff crystals without moments, the gap's dE/d ln V was on average 1.0 eV from the measured one and its dE/dP 7 meV per GPa, though a soft crystal's error per GPa can be many times that."}, "notes": ["The remaining notes are on the crystal's structure and ground state.", "In a wide-gap oxide of Ti, V, Nb, Ta, Mo or W, the gap in r²SCAN is typically 0 to 15% below the measured edge of absorption, by our tests."], "structure": {"cell": {"a": 5.217, "b": 9.892, "c": 7.319, "beta": 110.52}, "sites": [["Ga", "2a", 0.1212, 0, 0.4047], ["Ga", "2a", 0.223, 0.3113, 0.9298], ["Ga", "2a", 0.223, 0.6852, 0.9313], ["Ga", "2a", 0.2285, 0.6831, 0.4321], ["Ti", "2a", 0.1407, 0.9992, 0.9091], ["Ti", "2a", 0.2408, 0.3109, 0.4349], ["O", "2a", 0.0151, 0.4988, 0.3729], ["O", "2a", 0.0124, 0.5014, 0.8841], ["O", "2a", 0.1115, 0.683, 0.1555], ["O", "2a", 0.1316, 0.3336, 0.6558], ["O", "2a", 0.1237, 0.3224, 0.1577], ["O", "2a", 0.1131, 0.6744, 0.6511], ["O", "2a", 0.3988, 0.1346, 0.4788], ["O", "2a", 0.4067, 0.1308, 0.9737], ["O", "2a", 0.4027, 0.8662, 0.972], ["O", "2a", 0.4024, 0.865, 0.4802]], "relaxed_in": "r²SCAN", "starting_structure": "a calculated one from the Materials Project"}, "values": {"gap_slope_with_pressure_meV_per_GPa": 13.1, "gap_slope_with_log_volume_eV": -2.57, "least_direct_gap_slope_with_log_volume_eV": -2.57, "hydrostatic_bulk_modulus_GPa": 197}, "ground_state": {"method": "r²SCAN", "program": "dft", "energy_above_hull_meV_per_atom": 40, "band_gap_eV": 3.59, "magnetic_order": "none"}, "notes_on_the_results": {"notes": ["With 2% less and more volume (steps of 0.02 in ln V), and the shape and atoms relaxed, the pressure changes by +4.13 and −3.76 GPa, which is a bulk modulus of 197 GPa. Each 1% of volume changes a by 0.34%, b by 0.44% and c by 0.20%, and the angles too.", "The r²SCAN gap changes by +53 meV when squeezed and by −50 meV when stretched, so dE/d ln V is −2.57 eV and dE/dP is 13.1 meV per GPa.", "The gap stays direct, so the least direct gap has nearly the same slope."]}, "run_times": {"this_property": ["r²SCAN relaxation in a fixed cell, 7 runs (32 atoms, 120 k-points): from 46 s (5 steps) to 2.6 min (6 steps) on 16 vCPUs, summing to 12 min.", "r²SCAN single point with band energies, 3 runs (32 atoms): from 12 s (36 k-points, bands at 35 k-points) to 26 s (36 k-points, bands at 48 k-points) on 16 vCPUs, summing to 51 s.", "Together these used 3.3 vCPU-hours."]}}